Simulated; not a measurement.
{"formula": "Ag5Ga4Sn", "space_group": "C2/m", "property": "Mössbauer parameters", "of": {"nucleus": "119Sn"}, "method": {"name": "r²SCAN", "program": "dft", "known_error": "In our tests its isomer shifts missed 27 measured ones by 0.12 mm/s on average, and its splittings were typically a quarter off, and too large for tin(II)."}, "notes": ["The parameters are for atoms at rest. Velocities are for the γ ray of 23.87 keV. The splitting has the sign of eQVzz, for the excited level's tabulated quadrupole moment Q of −132 mb (Stone, IAEA, INDC(NDS)-0833, 2021).", "The isomer shift is against CaSnO₃ or SnO₂, from the density at the nucleus by a straight line that is fitted to the measured shifts of 27 sites. How well it ranks similar crystals hasn't been tested.", "Spin–orbit coupling is left out, which can move the gradients at and beside Sn. In our tests it moved some heavy elements' by next to nothing, and Bi's in Bi₂Se₃ by over half.", "The remaining notes are on the crystal's structure and ground state.", "r²SCAN puts grey tin, the reference for Sn, about 0.1 eV per atom too far below white tin, the metal (against the real difference in Mehl et al., arXiv:2010.07168). So a metal's formation energy can be about 0.1 eV too high for each Sn atom, as our fit to measured intermetallics also finds, with a wide scatter. That changes its energy above the hull only where elemental Sn is a competing phase."], "structure": {"cell": {"a": 15.054, "b": 3.056, "c": 8.475, "beta": 110.71}, "sites": [["Ag", "2a", 0, 0, 0], ["Ag", "4i", 0.2148, 0, 0.1172], ["Ag", "4i", 0.3929, 0, 0.707], ["Ga", "4i", 0.2011, 0, 0.5955], ["Ga", "4i", 0.4027, 0, 0.1601], ["Sn", "2c", 0, 0, 0.5]], "relaxed_in": "r²SCAN", "starting_structure": "a calculated one from the Alexandria database"}, "values": {"sites": {"Sn": {"isomer_shift_mm_per_s": 2.55, "quadrupole_splitting_mm_per_s": 0.92, "Vzz_1e21_V_per_m2": -10.4, "asymmetry": 0.64, "Vzz_axis": "at 16° to its shortest bond (to Ga)"}}}, "ground_state": {"method": "r²SCAN", "program": "dft", "energy_above_hull_meV_per_atom": 97, "magnetic_order": "none"}, "notes_on_the_results": {"notes": ["By Löwdin's projections, Sn's valence shell holds 1.47 s and 2.44 p electrons, of which the p orbital along the axis of Vzz holds 0.84 electrons, and the two across it 0.80 each on average. These counts move charge from anions to cations, so they compare only between sites with like neighbours, and to about 0.03 electron. In our tests an imbalance of under 0.2 electron followed the gradient poorly. In a few test crystals an s electron was worth about +3.6 mm/s of shift, and a p electron −0.4."]}, "run_times": {"this_property": ["r²SCAN single point with electric field gradients, 2 runs (10 atoms): 22 s (1,152 k-points) and 68 s (2,400 k-points) on 16 vCPUs.", "r²SCAN single point (10 atoms, 540 k-points): 20 s on 16 vCPUs (AMD EPYC).", "Together these used 29 vCPU-minutes."]}}